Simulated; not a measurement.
{"formula": "As2S3", "space_group": "P2_1/c", "property": "relaxed structure and ground state", "method": {"name": "SCAN", "program": "VASP 6.6.1", "in_general": "The crystal is relaxed with density functional theory in VASP, a plane-wave PAW code, using SCAN, a meta-GGA functional, with spin. DFT starts from a learned potential's guess (PET-MAD or PET-OMat) where that lies near the starting structure, and from the starting structure too where the guess goes far. A few collinear magnetic orders are tried wherever a moment survives, and the relaxation keeps the starting symmetry unless such an order lowers it. All this is at 0 K, for perfectly ordered crystals, without zero-point energy, spin–orbit coupling, a Hubbard U or long-range dispersion forces. VASP gives the energies, forces and stresses, and our own optimiser moves the atoms and the cell, with the stress corrected for the finite cutoff."}, "values": {"volume_Å3_per_atom": 24.9, "density_g_per_cm3": 3.28, "formation_energy_eV_per_atom": -0.193, "band_gap_eV": 2.19, "least_direct_gap_eV": 2.44, "magnetic_order": "none"}, "structure": {"cell": {"a": 4.396, "b": 9.934, "c": 12.189, "beta": 110.67}, "sites": [["As", "4e", 0.0924, 0.3085, 0.2334], ["As", "4e", 0.373, 0.1791, 0.0152], ["S", "4e", 0.0524, 0.7116, 0.1218], ["S", "4e", 0.1658, 0.1095, 0.1534], ["S", "4e", 0.3895, 0.627, 0.9012]], "relaxed_in": "SCAN", "starting_structure": "a measured one from the Crystallography Open Database", "before_relaxation": {"space_group": "P2_1/c", "cell": {"a": 4.256, "b": 9.577, "c": 12.191, "beta": 109.75}, "sites": [["As", "4e", 0.098, 0.3083, 0.2353], ["As", "4e", 0.374, 0.1788, 0.0132], ["S", "4e", 0.0634, 0.7065, 0.1223], ["S", "4e", 0.1627, 0.1028, 0.1526], ["S", "4e", 0.3934, 0.6213, 0.9015]]}}, "measured": ["Measured at an unlisted temperature: a = 4.256 Å, b = 9.577 Å, c = 12.191 Å and β = 109.75° (Mullen and Nowacki, Zeitschrift für Kristallographie 136, 48, 1972; COD 9008211). The relaxed volume is 6.5% larger. In the measured cell, the relaxed fractional coordinates put every atom within 0.07 Å of its measured place."], "notes_on_the_results": {"notes": ["Relaxed As₂S₃: space group P2_1/c, 20 atoms in the primitive cell, 24.90 Å³ per atom, 3.28 g/cm³", "Neighbours: As1 has 3 S (1 at 2.27, 1 at 2.28 and 1 at 2.29 Å) [AsS₃ trigonal pyramid]. As2 has 3 S (1 at 2.26 and 2 at 2.29 Å) [AsS₃ trigonal pyramid]. S1 has 2 As at 2.29 Å (89° apart). S2 has 2 As at 2.28 and 2.29 Å (102° apart). S3 has 2 As at 2.26 and 2.27 Å (105° apart).", "The strongest bonds, judged by their lengths, form layers, and the shortest contact between those is S–S at 3.38 Å.", "DFT ends in this structure both from the starting structure and from a learned potential's guess.", "Formation energy: −0.193 eV per atom, from grey As (space group R-3m) and orthorhombic S₈ (space group Fddd).", "Magnetism: no moments survive from a start with parallel spins.", "Band gap (SCAN): 2.19 eV, indirect, from the zone-boundary point k = (0.5, 0, 0) to a point near k = (0.06, 0.29, −0.27). The least direct gap is 2.44 eV, at a point near k = (0.01, 0.08, −0.27). Here k is in the reciprocal axes of the conventional cell."]}, "run_times": {"this_calculation": ["VASP, SCAN single point, 2 runs (20 atoms, spin-polarised, light settings): 5.6 min (8 k-points) and 6.5 min (12 k-points) on 4 vCPUs (Intel Xeon).", "The learned potential PET-OMat, finite-difference Hessian to precondition DFT's relaxation, 4 runs (20 atoms): 9 to 14 s each on 4 vCPUs, summing to 43 s.", "VASP, SCAN relaxation, 4 runs (20 atoms): from 8.0 min (8 k-points, 6 steps) to 10 min (12 k-points, 9 steps) on 16 vCPUs, summing to 38 min.", "VASP, SCAN single point with band energies (20 atoms, 20 k-points, bands at 163 k-points): 22 min on 16 vCPUs (AMD EPYC).", "Together these used 17 vCPU-hours."]}}